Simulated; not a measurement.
{"formula": "C12H10Cl2CuN2O5", "space_group": "P-1", "property": "magnetic ground state among collinear orders", "method": {"name": "r²SCAN+rVV10", "program": "dft", "known_error": "On insulators without a U in our tests, it told rightly whether a magnet has a net moment or is an antiferromagnet in 124 of 135, missed measured ordered moments by 0.4 μB on average, and gave an order to 9 of 22 that really have none. Its competing phases and elements may have used any of our builds. Put on one zero, their energies agreed within 0.13 meV per atom in nine of ten, but about one magnetic run in fifty ended in another state."}, "notes": ["The moments are spins alone, and a site's is that within a sphere whose radius is about 0.4 of its atom's shortest bond.", "A label such as N1 counts that element's sites, in the structure's order.", "r²SCAN binds monovalent Cu in halides too weakly against divalent Cu and the metal, by 0.3 to 0.5 eV for each Cu atom in our tests against measurement. So it makes the real CuCl, CuBr and CuI unstable, and halides with less Cu too stable.", "Without a U, the gap in r²SCAN+rVV10 of a compound with moments on an open d shell can be several times too narrow."], "caution": "Some of these results are doubtful; see the notes after them.", "structure": {"cell": {"a": 7.117, "b": 9.162, "c": 11.5, "alpha": 109.61, "beta": 97, "gamma": 107.5}, "sites": [["N", "2i", 0.0823, 0.3449, 0.3839], ["N", "2i", 0.1602, 0.6094, 0.3336], ["H", "2i", 0.1297, 0.0362, 0.6175], ["H", "2i", 0.1544, 0.2396, 0.5061], ["H", "2i", 0.1475, 0.8922, 0.2124], ["H", "2i", 0.1875, 0.1861, 0.0523], ["H", "2i", 0.2351, 0.6235, 0.9244], ["H", "2i", 0.2954, 0.8364, 0.8843], ["H", "2i", 0.3359, 0.8568, 0.3921], ["H", "2i", 0.3456, 0.0548, 0.1192], ["H", "2i", 0.3816, 0.2305, 0.2209], ["H", "2i", 0.4756, 0.6591, 0.1385], ["Cu", "2i", 0.3075, 0.5701, 0.4739], ["C", "2i", 0.0033, 0.4759, 0.2481], ["C", "2i", 0.0395, 0.6737, 0.724], ["C", "2i", 0.0512, 0.2164, 0.4191], ["C", "2i", 0.0566, 0.3653, 0.8704], ["C", "2i", 0.1043, 0.9359, 0.6504], ["C", "2i", 0.109, 0.5157, 0.8558], ["C", "2i", 0.1041, 0.7724, 0.2195], ["C", "2i", 0.172, 0.3504, 0.9807], ["C", "2i", 0.1974, 0.8229, 0.7987], ["C", "2i", 0.2092, 0.7541, 0.3199], ["C", "2i", 0.2315, 0.955, 0.7605], ["C", "2i", 0.4102, 0.1109, 0.8358], ["O", "2i", 0.1024, 0.2009, 0.98], ["O", "2i", 0.2833, 0.1377, 0.1464], ["O", "2i", 0.3155, 0.4663, 0.0627], ["O", "2i", 0.4061, 0.2372, 0.8071], ["O", "2i", 0.4534, 0.8821, 0.084], ["Cl", "2i", 0.4192, 0.5156, 0.6443], ["Cl", "2i", 0.4836, 0.1625, 0.4251]], "relaxed_in": "r²SCAN+rVV10", "starting_structure": "a measured one from the Crystallography Open Database"}, "values": {"magnetic_order": "ferromagnetic", "kind_of_order_is_decided_in_this_method": false, "net_moment_μB_per_formula_unit": 1.0, "magnetisation_T": 0.036, "site_moments_μB": {"N1": 0.05, "N2": 0.06, "Cu": 0.61, "Cl1": 0.08, "Cl2": 0.09}, "list_of_orders": [{"order": "spins opposed in none of the Cu–Cu pairs at 3.43 Å, all at 4.35 Å, all at 7.30 Å and all at 10.73 Å", "energy_meV_per_magnetic_atom": -0.6}, {"order": "spins opposed in none of the Cu–Cu pairs at 3.43 Å, all at 4.35 Å, all at 7.30 Å and none at 10.73 Å", "energy_meV_per_magnetic_atom": -0.6}, {"order": "spins opposed in none of the Cu–Cu pairs at 3.43 Å, none at 4.35 Å, all at 7.30 Å and all at 10.73 Å", "energy_meV_per_magnetic_atom": -0.5}, {"order": "spins opposed in none of the Cu–Cu pairs at 3.43 Å, none at 4.35 Å, all at 7.30 Å and none at 10.73 Å", "energy_meV_per_magnetic_atom": -0.5}, {"order": "spins opposed in all of the Cu–Cu pairs at 3.43 Å, all at 4.35 Å, all at 7.30 Å and all at 10.73 Å", "energy_meV_per_magnetic_atom": -0.4}, {"order": "parallel spins", "energy_meV_per_magnetic_atom": 0}]}, "ground_state": {"method": "r²SCAN+rVV10", "program": "dft", "energy_above_hull_meV_per_atom": 180}, "notes_on_the_results": {"notes": ["By their coarse meshes of k-points, the list's energies can be several meV off.", "The lowest orders that were compared lie within 1 meV per magnetic atom of each other, so in this method the crystal would order only below about 10 K, if at all, unless other pairs of spins couple more strongly.", "Its volume ends 5% smaller than in the measured structure from which it began. The calculation leaves out thermal and zero-point expansion.", "The magnetic order is undecided, since the lowest states are too close to rank with confidence. One of them has opposed spins and no net moment, and the values are for another.", "No state is clearly lower than this one, of those found from 17 collinear starts. The list's distances and energies, per Cu, are from rougher runs with fewer k-points, on the structure relaxed from parallel spins. With the full k-points, and relaxed only where that promised a gain, the best other state lies 0.6 meV per Cu lower. That is so slight that parallel spins are shown by convention. The gap depends on the order: in r²SCAN+rVV10 and on the same k-points, another state, with opposed spins and no net moment, has a gap that is 0.07 eV wider. The list leaves out further states, from −0.4 up."]}}